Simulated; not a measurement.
{"formula": "Mn4OF8", "space_group": "Cc", "property": "electric field gradients and quadrupole couplings", "method": {"name": "r²SCAN+U (U = 1.7 eV on Mn)", "program": "dft", "known_error": "In our tests on 74 crystals, none a known magnet or with a U, 83 quadrupole couplings lay typically 10% from the measured ones, but small ones can be far off, and in four salts with nearly degenerate d orbitals Fe's Mössbauer splittings were mostly 1.6 to 3 times too large."}, "notes": ["The gradients are for atoms at rest. Vzz is the tensor's principal value of largest size. A coupling is the size of eQVzz/h, for the isotope's tabulated quadrupole moment Q (Stone, IAEA, INDC(NDS)-0833, 2021). A site's number counts its element's sites in the structure's order.", "The gradients are those of the magnetic state, whose order, uneven filling of the orbitals or slight distortion can give a site a gradient or an asymmetry that the structure's symmetry forbids. Where it makes a site's atoms differ, the largest is given. An NQR line leaves out the hyperfine field of that order, which would split it.", "The remaining notes are on the crystal's structure and ground state.", "In our tests on five chlorides and bromides, the gap in r²SCAN with a U was up to 1.5 eV too narrow. We have tested no fluoride, whose gap may be several eV too narrow.", "r²SCAN+U can choose the wrong magnetic order, or give one to a crystal that really has none."], "caution": "Some of these results are doubtful; see the notes after them.", "structure": {"cell": {"a": 9.86, "b": 5.072, "c": 14.268, "beta": 94.32}, "sites": [["Mn", "4a", 0, 0.0162, 0], ["Mn", "4a", 0.0099, 0.0137, 0.3009], ["Mn", "4a", 0.1867, 0.421, 0.4186], ["Mn", "4a", 0.1858, 0.4699, 0.6548], ["O", "4a", 0.0002, 0.2313, 0.4055], ["F", "4a", 0.0325, 0.2244, 0.7041], ["F", "4a", 0.0362, 0.3132, 0.0762], ["F", "4a", 0.1604, 0.1597, 0.5504], ["F", "4a", 0.1402, 0.1927, 0.8832], ["F", "4a", 0.161, 0.2815, 0.2694], ["F", "4a", 0.3098, 0.4231, 0.0421], ["F", "4a", 0.3539, 0.3422, 0.7358], ["F", "4a", 0.3824, 0.287, 0.4053]], "relaxed_in": "r²SCAN+U (U = 1.7 eV on Mn)", "starting_structure": "a calculated one from the Materials Project"}, "values": {"sites": {"Mn1": {"Vzz_1e21_V_per_m2": -1.82, "asymmetry": 0.87, "Vzz_axis": "at 88° to its shortest bond (to O)", "isotope": "55Mn", "quadrupole_coupling_size_MHz": 14.5, "highest_NQR_line_MHz": 3.92}, "Mn2": {"Vzz_1e21_V_per_m2": -1.34, "asymmetry": 0.16, "Vzz_axis": "at 71° to its shortest bond (to O)", "isotope": "55Mn", "quadrupole_coupling_size_MHz": 10.7, "highest_NQR_line_MHz": 3.2}, "Mn3": {"Vzz_1e21_V_per_m2": -4.63, "asymmetry": 0.52, "Vzz_axis": "at 41° to its shortest bond (to F)", "isotope": "55Mn", "quadrupole_coupling_size_MHz": 37.0, "highest_NQR_line_MHz": 10.6}, "Mn4": {"Vzz_1e21_V_per_m2": 2.63, "asymmetry": 0.43, "Vzz_axis": "at 81° to its shortest bond (to F)", "isotope": "55Mn", "quadrupole_coupling_size_MHz": 21.0, "highest_NQR_line_MHz": 6.09}, "O": {"Vzz_1e21_V_per_m2": -8.66, "asymmetry": 0.31, "isotope": "17O", "quadrupole_coupling_size_MHz": 5.36, "highest_NQR_line_MHz": 1.58}, "F1": {"Vzz_1e21_V_per_m2": 9.76, "asymmetry": 0.17}, "F2": {"Vzz_1e21_V_per_m2": 10.5, "asymmetry": 0.09}, "F3": {"Vzz_1e21_V_per_m2": 8.41, "asymmetry": 0.23}, "F4": {"Vzz_1e21_V_per_m2": 8.99, "asymmetry": 0.28}, "F5": {"Vzz_1e21_V_per_m2": -5.78, "asymmetry": 0.76}, "F6": {"Vzz_1e21_V_per_m2": -6.06, "asymmetry": 0.81}, "F7": {"Vzz_1e21_V_per_m2": 11.4, "asymmetry": 0.18}, "F8": {"Vzz_1e21_V_per_m2": 5.09, "asymmetry": 0.96}}}, "ground_state": {"method": "r²SCAN+U", "program": "dft", "energy_above_hull_meV_per_atom": 82, "magnetic_order": "antiferromagnetic"}, "notes_on_the_results": {"notes": ["By Löwdin's projections, Mn1's d orbitals hold 4.95 electrons, and dxy + dx²−y² − (dxz + dyz)/2 − dz² is −0.19, with z along the axis of Vzz; Mn3's d orbitals hold 5.17 electrons, and dxy + dx²−y² − (dxz + dyz)/2 − dz² is −0.02, with z along the axis of Vzz; Mn4's d orbitals hold 5.15 electrons, and dxy + dx²−y² − (dxz + dyz)/2 − dz² is +0.01, with z along the axis of Vzz. These counts move charge from anions to cations, so they compare only between sites with like neighbours, and to about 0.03 electron. A positive imbalance makes Vzz more positive, but uneven p orbitals, which aren't counted, often outweigh it.", "Where the asymmetry is near 1, Vzz's sign and axis say little.", "The remaining notes are on the crystal's structure and ground state.", "The crystal's relaxation moved far from the starting structure.", "The electrons with a U may settle in several states, and this is the lowest that a search found in this cell."]}, "run_times": {"this_property": ["r²SCAN+U single point with electric field gradients (52 atoms, 60 k-points, spin-polarised): 2.3 min on 16 vCPUs (AMD EPYC).", "r²SCAN+U single point (52 atoms, 60 k-points, spin-polarised): 3.0 min on 16 vCPUs (AMD EPYC).", "Together these used 85 vCPU-minutes."]}}